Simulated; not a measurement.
{"formula": "Co3S4", "space_group": "Fd-3m", "property": "an error bar on a formation energy", "method": {"name": "BEEF-vdW's ensemble, starting from the crystal as relaxed in r²SCAN", "program": "VASP 6.6.1", "settings": {"compare": "elements"}, "run_in": "BEEF-vdW", "as_run": ["Energies in BEEF-vdW, by VASP. Each spread is one standard deviation over its ensemble of functionals, with the structures and densities held.", "The crystal was relaxed again in BEEF-vdW, from its ground state's magnetic order, and its volume grew by 0.5%."], "by_quantity": ["formation energy: BEEF-vdW, with its ensemble's spread"], "in_general": "The crystal, its elements and competing phases are relaxed in BEEF-vdW, which has an ensemble of variants (Wellendorff et al., 2012). All variants are GGAs with the same dispersion, so their spread misses shared errors. Of our 124 nonmagnetic compounds, 65% had a measured enthalpy within one spread. BEEF-vdW's formation enthalpies averaged 0.18 eV per atom too shallow for insulators, 0.12 for carbides, nitrides and borides, and about right for intermetallics. VASP gives the energies, their parts, forces and stresses, and ASE makes the ensemble's members from the parts. Our own scripts step the structures to their minima, take differences between phases, and work out the members' spread and shares."}, "notes": ["Energies in BEEF-vdW, by VASP. Each spread is one standard deviation over its ensemble of functionals, with the structures and densities held.", "It wasn't set against any competing phase.", "All the ensemble's functionals are GGAs, so its spread leaves out what a U or exact exchange would do to d or f electrons with moments. Our 124 test compounds had no moments."], "values": {"formation_energy_in_BEEF-vdW_in_eV_per_atom": -0.385, "spread_of_the_formation_energy_over_BEEF-vdW's_ensemble_in_eV_per_atom": 0.118}, "structure": {"origin_choice": 2, "cell": {"a": 9.446}, "sites": [["Co", "8a", 0.125, 0.125, 0.125], ["Co", "16d", 0.5, 0.5, 0.5], ["S", "32e", 0.2618, 0.2618, 0.2618]], "relaxed_in": "r²SCAN", "starting_structure": "a measured one from the Crystallography Open Database"}, "notes_on_the_results": {"notes": ["The crystal was relaxed again in BEEF-vdW, from its ground state's magnetic order, and its volume grew by 0.5%.", "Formation energy: −0.385 eV per atom, with a spread of 0.118, from ferromagnetic hcp Co (space group P6_3/mmc) and orthorhombic S₈ (space group Fddd)."], "on_the_method": {"uncertainty_of_the_calculation": {"formation energy": "0.12 eV per atom"}}}, "run_times": {"this_calculation": ["VASP, BEEF-vdW single point, 3 runs (14 atoms, spin-polarised): from 63 s (3×3×3 k-mesh, light settings) to 1.9 min (128 k-points) on 16 vCPUs, summing to 4.7 min.", "The learned potential PET-OMat, finite-difference Hessian to precondition DFT's relaxation (14 atoms): 11 s on 4 vCPUs (AMD EPYC).", "VASP, BEEF-vdW relaxation (14 atoms, 4×4×4 k-mesh, spin-polarised, 4 steps): 7.8 min on 16 vCPUs (AMD EPYC).", "VASP, BEEF-vdW single point with its error ensemble, 2 runs (spin-polarised): 63 s (2 atoms, 5,733 k-points) and 1.9 min (14 atoms, 5×5×5 k-mesh) on 16 vCPUs.", "VASP, BEEF-vdW single point with its error ensemble (32 atoms, 32 k-points): 2.8 min on 32 vCPUs (AMD EPYC).", "Together these used 5.6 vCPU-hours."]}}